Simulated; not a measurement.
{"what": "The least recoil energy that knocks O off a surface, as in sputtering and in the ion step of plasma atomic layer etching", "surface": "bare W(110), then modified (added O: 1 in the cell, or 1.2 per nm²)", "kick": "It's given to the O atom, along the outward normal.", "series": "Other records change the material, its ending, the modifier, its coverage, the kicked atoms or the angle.", "method": "Born–Oppenheimer molecular dynamics in plane-wave PAW DFT, with r²SCAN in VASP, a cutoff of 400 eV and no dipole correction. It has a shifted 2×2 mesh, Gaussian smearing of 0.2 eV, whose free energy it follows, and the PAW files O and W.", "search": "The kicked atoms are given one common velocity, and the rest start still, at 0 K. Velocity Verlet moves them on VASP's forces, with no thermostat and a time step that keeps each move under about 0.1 Å. As bonds stretch, the electrons are solved again from spin-polarised starts, and a lower state is taken. A trial near the threshold then goes back to about where that state became the lower. The energy that it still gains is added to the outward motion of the kicked atoms and their ligands. A trial ends once the leading atom has turned back, or has come clear, with whatever it carries, by 2.5 Å more than the covalent radii's sum and at least 4 Å, or by 0.8 Å less once it's over the whole slab and pulled by under 0.2 eV/Å. One that does neither in 1.6 ps or 700 steps, or that nears the slab's next image, counts as not leaving. One that is clear counts as leaving if it has energy to spare. That is its kinetic energy along the normal, less the binding that remains and the numerical drift of the total energy, of which a hot molecule, or one with atoms that weren't kicked, is charged only its rise's share. The binding comes from the slab and the fragment calculated apart, each neutral and as it stands. Kicks are tried until one that takes it off and one that doesn't lie within 6%. That assumes that a stronger kick never does less, which can fail where the atom runs into others or can take them with it. Where that seemed likely, a weaker kick was tried too.", "limits": "This is one site and one direction, and counts only the first flight. What leaves is taken to be neutral, and the electrons stay in their lowest state that was found. Their total spin is free to change, which a real flight may be too quick for, and would then cost more. There are no vibrations, which would spread the threshold, and no spin–orbit coupling, which would lower it for a heavy open-shell atom. It isn't the ion energy at which sputtering begins, since an ion passes on only part of its energy, and that has to be turned outwards.", "check_against_measurements": "Three thresholds in r²SCAN were checked against electron-beam damage. A threshold's largest part is the energy to free an atom, which was checked by 24 elements' cohesive energies, without zero-point or spin–orbit terms. In r²SCAN those are a mean of 0.36 eV (6%) off, and the differences between elements 0.51 eV (25%), of which 94% have the right sign. The three thresholds meet the marks that were set beforehand, but those differences miss theirs, of 20%, so a comparison between elemental solids is rough. Its bonds to other elements weren't checked.", "slab": "W₆₀O, over 85 Å². The slab was cut from the bulk crystal, with 5 atomic layers. The lowest 2 are held at the bulk's places. The modified layer is the lowest, in r²SCAN+rVV10 in our DFT code, of those that learned potentials proposed after 6,378 trial structures. A plasma leaves a layer that is less ordered, and often thicker. Its lattice is r²SCAN+rVV10's, from our DFT code. Its free atoms were relaxed in r²SCAN in VASP, to a largest force of 0.04 eV/Å.", "threshold_in_r²SCAN": {"eV": 7.45, "between_eV": [7.237, 7.635], "found": "where the spare energy vanishes, by interpolation", "the_O_leaves_just_above_it_as": "O", "ratio_to_the_frozen_removal_energy": 1.02}, "the_kicked_atoms": {"about": "In r²SCAN, before the kick. Bonds are judged by distance, up to 1.25 times the covalent radii's sum, but none is counted between a compound's cations, and only one for an H on a non-metal. Bader's charges scatter by about 0.1 e between like atoms.", "kicked_mass_Da": 16.0, "depth_of_the_O_under_the_highest_atom_Å": 0.0, "bonds_to_the_rest_Å": {"O–W": [2.04, 2.06, 2.06]}, "Bader_charges_e": {"the_kicked_O": -1.07, "mean_of_the_atoms_that_hold_it": {"W": 0.27}}}, "frozen_removal_energy": {"about": "The energy to take the kicked atoms far away with every atom frozen, theirs and the slab's, as single points on the r²SCAN structure. The slab and the free atoms are each neutral, and each the lowest that a few starting spins led to. The other methods start from r²SCAN's electronic states, and only rVV10 has long-range dispersion. Nothing relaxes, so it's more than a desorption energy.", "eV": {"r²SCAN": 7.34, "r²SCAN+rVV10": 7.44, "PBEsol": 7.91, "RPBE": 6.82}, "the_methods": "agree that it costs energy", "spread_eV": 1.09, "spread_%_of_r²SCAN's": 14.9, "moments_in_r²SCAN_μB": {"free O": 2, "the slab that is left": 0.0}}, "trials_in_r²SCAN": [{"kick_eV": 7.237, "outcome": "O comes clear, but would fall back", "after_fs": 120, "steps_calculated": 52, "highest_rise_Å": 2.94, "kinetic_energy_along_the_normal_eV": 0.01, "binding_that_remains_eV": 0.18, "spare_eV": -0.22, "gained_by_changes_of_spin_state_eV": 0.02, "drift_of_the_total_energy_%_of_the_kick": 0.7}, {"kick_eV": 7.635, "outcome": "O leaves", "after_fs": 61, "steps_calculated": 34, "highest_rise_Å": 2.75, "kinetic_energy_along_the_normal_eV": 0.48, "spare_eV": 0.19, "drift_of_the_total_energy_%_of_the_kick": 0.6}, {"kick_eV": 10.57, "outcome": "O leaves", "after_fs": 37, "steps_calculated": 33, "highest_rise_Å": 2.94, "kinetic_energy_along_the_normal_eV": 3.41, "binding_that_remains_eV": 0.18, "spare_eV": 3.17, "gained_by_changes_of_spin_state_eV": 0.12, "drift_of_the_total_energy_%_of_the_kick": 0.5}], "the_slowest_flight_that_left": {"about": "In r²SCAN, after the kick of 7.635 eV. The rise, the kinetic energy and the pull are along the normal, for the centre of mass of the kicked atoms with any ligands that hung on them, less any that have broken away. Their moment is that within the PAW spheres, which hold only part of it.", "columns": ["fs", "rise_Å", "kinetic_energy_eV", "the_cell's_potential_energy_eV", "pull_back_eV_per_Å", "moment_μB"], "rows": [[5.82, 0.54, 6.0, 1.65, 5.02, 0.0], [12.95, 1.06, 3.25, 4.39, 4.94, 0.0], [23.22, 1.58, 1.52, 6.07, 1.88, 1.05], [34.91, 2.02, 0.91, 6.67, 1.03, 1.25], [52.47, 2.53, 0.56, 7.0, 0.42, 1.37]], "hardest_pull_eV_per_Å": 5.33, "at_a_rise_of_Å": 0.89, "as_O_comes_clear": {"angle_from_the_normal_deg": 1, "kinetic_energy_of_its_sideways_motion_eV": 0.0, "kinetic_energy_of_the_slab_eV": 0.13, "largest_move_of_an_atom_of_the_slab_Å": 0.11}}, "least_energy_of_a_particle_that_could_give_the_kick": {"about": "By the kinematics of one elastic head-on collision, from the r²SCAN threshold. They hold only for one direct hit from behind the atom, as by an electron that has crossed a thin foil, and aren't thresholds for a plasma's ions.", "an_ion_eV": {"He": 11.6, "Ne": 7.55, "Ar": 9.12, "Kr": 13.8, "Xe": 19.2}, "an_electron_keV": 51.7}, "tests_of_the_method": {"The frozen removal energy in r²SCAN on a shifted 4×4 mesh": {"eV": 7.36, "difference_eV": 0.02, "difference_%": 0.3}, "The whole search in r²SCAN in a cell of twice the area, which may have fewer k-points": {"eV": 7.48, "difference_eV": 0.02, "difference_%": 0.3, "between_eV": [7.241, 7.639]}}, "structure": {"about": "In Å, with atoms counted from 0.", "cell": [[10.485, 0.0, 0.0], [-3.813, 8.088, 0.0], [0.0, 0.0, 24.1]], "symbols": ["W", "W", "W", "W", "W", "W", "W", "W", "W", "W", "W", "W", "W", "W", "W", "W", "W", "W", "W", "W", "W", "W", "W", "W", "W", "W", "W", "W", "W", "W", "W", "W", "W", "W", "W", "W", "W", "W", "W", "W", "W", "W", "W", "W", "W", "W", "W", "W", "W", "W", "W", "W", "W", "W", "W", "W", "W", "W", "W", "W", "O"], "positions": [[-0.477, 4.718, 2.0], [0.0, 7.414, 2.0], [1.43, 0.674, 2.0], [1.906, 3.37, 2.0], [2.383, 6.066, 2.0], [4.289, 2.022, 2.0], [4.766, 4.718, 2.0], [5.242, 7.414, 2.0], [6.672, 0.674, 2.0], [7.149, 3.37, 2.0], [-2.86, 6.066, 2.0], [-0.953, 2.022, 2.0], [0.953, 5.392, 4.235], [5.242, 0.0, 4.235], [2.86, 1.348, 4.235], [3.336, 4.044, 4.235], [3.813, 6.74, 4.235], [5.719, 2.696, 4.235], [6.196, 5.392, 4.235], [0.0, 0.0, 4.235], [8.102, 1.348, 4.235], [-1.906, 4.044, 4.235], [-1.43, 6.74, 4.235], [0.477, 2.696, 4.235], [2.386, 6.062, 6.473], [6.672, 0.673, 6.474], [4.288, 2.025, 6.472], [4.768, 4.715, 6.473], [5.24, 7.417, 6.468], [7.152, 3.366, 6.465], [-2.862, 6.063, 6.471], [1.43, 0.672, 6.465], [-0.952, 2.024, 6.473], [-0.476, 4.722, 6.467], [-0.002, 7.414, 6.473], [1.907, 3.367, 6.473], [3.82, 6.732, 8.718], [8.102, 1.347, 8.706], [5.732, 2.702, 8.714], [6.197, 5.381, 8.695], [0.002, -0.007, 8.711], [-1.898, 4.046, 8.712], [-1.436, 6.736, 8.703], [2.855, 1.346, 8.715], [0.474, 2.684, 8.699], [0.962, 5.384, 8.721], [5.242, -0.003, 8.69], [3.336, 4.034, 8.72], [5.258, 7.418, 10.83], [-0.921, 2.021, 10.854], [7.143, 3.38, 10.847], [-2.882, 6.052, 10.854], [1.433, 0.689, 10.849], [-0.491, 4.712, 10.833], [-0.008, 7.38, 10.862], [4.332, 1.92, 10.829], [1.929, 3.357, 10.922], [2.359, 6.132, 10.871], [6.688, 0.663, 10.857], [4.761, 4.689, 10.924], [3.051, 4.633, 12.078]], "held_atoms": [0, 1, 2, 3, 4, 5, 6, 7, 8, 9, 10, 11, 12, 13, 14, 15, 16, 17, 18, 19, 20, 21, 22, 23], "kicked_atoms": [60], "direction_of_the_kick": [0, 0, 1], "moves_of_over_0.2_Å_by_the_end_of_the_trial_at_7.635_eV": {"O 60": [-0.01, 0.03, 2.75]}}, "run_times": ["r²SCAN relaxation in VASP, 2 runs (61 to 122 atoms): 1,723 to 2,587 s each on 32 vCPUs (AMD EPYC).", "single point in VASP (r²SCAN), 9 runs (60 to 121 atoms): 222 to 4,466 s each on 32 vCPUs (AMD EPYC, Intel Xeon).", "single points of a free atom or molecule in VASP, in several spin states (r²SCAN) (1 atoms): 37 s on 16 vCPUs (AMD EPYC).", "a leg of a r²SCAN trajectory in VASP, 16 runs (61 to 122 atoms): 2,938 to 21,201 s each on 32 vCPUs (AMD EPYC, Intel Xeon).", "a leg of a trajectory in VASP, with no result as it passed its time limit: 28,804 s on 32 vCPUs (AMD EPYC).", "a leg of a r²SCAN trajectory in VASP (122 atoms): 16,056 s on 60 vCPUs (AMD EPYC).", "single points in VASP (r²SCAN, r²SCAN+rVV10, PBEsol, RPBE), 2 runs (60 to 61 atoms): 344 to 715 s each on 32 vCPUs (AMD EPYC, Intel Xeon).", "single points of a free atom or molecule in VASP, in several spin states (r²SCAN, r²SCAN+rVV10, PBEsol, RPBE) (1 atoms): 45 s on 16 vCPUs (AMD EPYC).", "r²SCAN single point in VASP, with Bader's charges by critic2 (61 atoms): 263 s on 32 vCPUs (AMD EPYC)."]}